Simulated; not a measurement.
{"formula": "SrLaPd2", "space_group": "P2_1/m", "property": "electric field gradients and quadrupole couplings", "method": {"name": "r²SCAN", "program": "our DFT code", "known_error": "In our tests on 74 crystals, 83 quadrupole couplings of various elements lay typically 10% from the measured ones, and within 25% four times in five, though small ones can be far off."}, "notes": ["The gradients are for atoms at rest. Vzz is the tensor's principal value of largest size. A coupling is the size of eQVzz/h, for the isotope's tabulated quadrupole moment Q (Stone, IAEA, INDC(NDS)-0833, 2021). A site's number counts its element's sites in the structure's order."], "caution": "Some of these results are doubtful; see the notes after them.", "structure": {"cell": {"a": 6.048, "b": 4.542, "c": 8.225, "beta": 109.73}, "sites": [["Sr", "2e", 0.2314, 0.25, 0.4346], ["La", "2e", 0.2219, 0.25, 0.9295], ["Pd", "2e", 0.6499, 0.25, 0.2624], ["Pd", "2e", 0.673, 0.25, 0.816]], "relaxed_in": "r²SCAN", "starting_structure": "a guess, made by putting other elements into another crystal's structure, and relaxing or resizing it with learned potentials"}, "values": {"sites": {"Sr": {"Vzz_1e21_V_per_m2": -1.97, "asymmetry": 0.71, "isotope": "87Sr", "quadrupole_coupling_size_MHz": 14.5, "highest_NQR_line_MHz": 2.32}, "La": {"Vzz_1e21_V_per_m2": 1.83, "asymmetry": 0.81, "Vzz_axis": "at 50° to its shortest bond (to Pd)", "isotope": "139La", "quadrupole_coupling_size_MHz": 9.13, "highest_NQR_line_MHz": 1.82}, "Pd1": {"Vzz_1e21_V_per_m2": 5.2, "asymmetry": 0.19, "isotope": "105Pd", "quadrupole_coupling_size_MHz": 83.0, "highest_NQR_line_MHz": 24.7}, "Pd2": {"Vzz_1e21_V_per_m2": 3.77, "asymmetry": 0.52, "isotope": "105Pd", "quadrupole_coupling_size_MHz": 60.1, "highest_NQR_line_MHz": 17.2}}}, "ground_state": {"method": "r²SCAN", "program": "our DFT code", "energy_above_hull_meV_per_atom": 0, "magnetic_order": "none"}, "notes_on_the_results": {"notes": ["The gradient at Pd1 and Pd2 is what is left of large parts that cancel. In our repeats of gradients over 0.3 × 10²¹ V/m² that passed our other checks, our DFT code's and VASP's sizes differed by over a quarter at 3 of 36 sites of Pd and 12 of 55 of Pt.", "At Sr, Pd1 and Pd2, a coarser mesh of k-points may change the gradient by up to a quarter, or by 0.04 × 10²¹ V/m² where it is small.", "Where the asymmetry is near 1, Vzz's sign and axis say little.", "The remaining notes are on the crystal's structure and ground state.", "Learned potentials relaxed some other structures of this formula and put them higher, and DFT didn't calculate them, so one may still be lower."]}, "run_times": {"this_property": ["Our DFT code, r²SCAN single point with electric field gradients, 2 runs (8 atoms): 18 s (880 k-points) and 27 s (1,820 k-points) on 16 vCPUs (AMD EPYC)."]}}